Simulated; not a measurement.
{"formula": "NiInSe2", "space_group": "Cc", "property": "Bader charges", "method": {"name": "r²SCAN, with Bader's analysis of the density", "program": "our DFT code", "known_error": "In our tests on over 100 crystals, our DFT code's and VASP's mean charges of an element differed by 0.01 e in the median, and by about 0.3 e at most, in perchlorates, where our DFT code's match a calculation with all the electrons."}, "notes": ["A Bader charge is not an oxidation state: in a salt it's usually smaller, and in an alloy it also counts how the atoms share the space.", "Our own script averages the atoms' charges, and gives any maximum of the density on a bond between two like atoms of a non-metal or metalloid to those atoms.", "Electrons between the atoms, as in an electride, count as an atom's unless the density has a maximum there.", "The remaining notes are on the crystal's structure and ground state.", "Without a U, r²SCAN can turn an insulating sulfide or selenide with moments into a metal, as r²SCAN did GaV₄S₈ in our tests, though most such metals had no gap in HSE06 either.", "r²SCAN can give a metal moments that are too large, or that the real one lacks, and can choose the wrong order."], "structure": {"cell": {"a": 8.3, "b": 8.072, "c": 7.026, "beta": 125.3}, "sites": [["Ni", "4a", 0, 0.1133, 0], ["In", "4a", 0.0086, 0.3777, 0.5], ["Se", "4a", 0.12, 0.1106, 0.7658], ["Se", "4a", 0.1537, 0.3475, 0.2512]], "relaxed_in": "r²SCAN", "starting_structure": "a calculated one from the Alexandria database"}, "values": {"mean_charges_e": {"Ni": 0.43, "In": 1.04, "Se": -0.73}, "mean_basin_volumes_Å3": {"Ni": 15.1, "In": 21.8, "Se": 29.5}}, "ground_state": {"method": "r²SCAN", "program": "our DFT code", "energy_above_hull_meV_per_atom": 80, "magnetic_order": "ferromagnetic"}, "notes_on_the_results": {"notes": ["The remaining notes are on the crystal's structure and ground state.", "The crystal's relaxation began in space group I-42d with 8 atoms in the primitive cell, and didn't keep that symmetry."]}, "run_times": {"this_property": ["Our DFT code, r²SCAN single point with Bader charges (16 atoms, 216 k-points, spin-polarised): 3.8 min on 16 vCPUs (AMD EPYC)."]}}